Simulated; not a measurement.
{"what": "The passage of one Au atom through monolayer h-BN with a 21.8° tilt boundary of pentagons and heptagons, with N–N bonds.", "series": ["Metals through monolayer h-BN with a 21.8° tilt boundary of pentagons and heptagons, with N–N bonds (the metal changes)", "Au through openings in monolayer h-BN (the opening changes)"], "method": "Plane-wave PAW DFT in our DFT code, with a smooth cutoff about 510 eV, Gaussian smearing of 0.01 eV, a dipole correction and a search for lower electronic states at each minimum and top. Structures, and every value that names no other method, are from r²SCAN+rVV10 on Γ alone, at its own lattice constant. The values of HSE06+rVV10, rev-vdW-DF2, RPBE are single points at those structures, and not their own minima or saddles. HSE06's rVV10 has our DFT code's own fitted damping. RPBE has no dispersion. The periodic cell is neutral, with one guest, and the sheet free-standing, with no substrate, metal film or field. Energies are static, with no zero-point or thermal terms, and with collinear spin and no spin–orbit coupling.", "search": "The learned potential PET-MAD-S 1.6 proposed the structures: it dropped the atom on up to ten spots of each face (or of one, where they're alike) and put it at 16 random places in the sheet, all within 2.3 Å of the defect's middle, and relaxed 14 ways through, of which 2 had their minima relaxed in DFT. The minima and tops given here were then relaxed in r²SCAN+rVV10, with every atom free and the cell fixed, the tops by a climbing elastic band. The atom was also dropped into the widest channel in r²SCAN+rVV10 itself. The path is the lowest over all those hops, which may be joined through copies by symmetry. Hops that looked far lower than the highest weren't climbed. No path was tried on which the atom stays behind in place of one of the sheet's, so a lower route may exist.", "lab_check": "The barriers are unchecked, as we found no measured one for a metal's passage through a known opening. Against related measurements, mostly on supported sheets or bulk crystals, r²SCAN+rVV10 missed two of our marks. Taking a top under the free atom's energy plus 0.3 eV as passable, it gave 4 of 5 reported outcomes (3 of them inferred with DFT's help), but not the only one that was blocked, Au at bilayer silica. For K on graphene it gave a binding 46% (0.46 eV) stronger, and a height just over 7% lower, than those on graphite, against marks of 25% and 7%. It met our marks on 6 bond lengths in graphene's holes (1.2% off on average; 4 are EXAFS fits of N-doped carbon powders) and on adatoms' sites and magnetism (5 of 6 right, but not Co's site).", "known_errors": "The search can miss a lower path or minimum. A second one, with other random starts and twice the effort, moved 5 of 58 random cases' barriers by over 0.1 eV: one down by 0.4 eV (53%), and four up by 8 to 14%. Another learned potential led DFT to a barrier over 0.1 eV lower in 2 of 27 (by 4 to 5%), and to such a deeper minimum in 1 of 28 (by 7% of its binding). Cells about twice as large moved 10 barriers by 0.05 eV on average (1.5% of their mean, but 45% of the smallest), and their binding energies by up to 7%, though the cases that depend most on the k-mesh weren't among them. In 4 cases VASP, on the same structures, differed by up to 0.02 eV in the barrier (at most 8%) and up to 0.13 eV in the binding energy (29% of that one).", "definitions": "A minimum counts if the guest has pulled none of the sheet's atoms from its place and lies within 3.1 Å of the defect's axis, or else only where no other was found. A landing is the lowest such one that an atom dropped from that side relaxed into, which can lie within the sheet, or at which the proposed paths stopped at over 0.5 Å from the middle on that side, if the way from there has the same top. A barrier is the path's top over that landing, so it leaves out the energy to get away again afterwards. The binding energy is the free atom's and the empty sheet's, less that of the deepest minimum that counts, which needn't lie on the path. A height is over the sheet's middle plane, as that lies about the atom. The solid metal is fcc Au.", "empty_sheet": {"cell": "B48N48", "unstrained_lattice_constant_A": 2.499, "faces_are_alike": false, "widest_straight_channel_radius_to_the_nuclei_A": 1.58, "buckling_A": 2.12, "cell_moment_muB": {"r²SCAN+rVV10": 0.0, "HSE06+rVV10": 0.0, "rev-vdW-DF2": 0.0, "RPBE": 0.0}, "highest_filled_and_lowest_empty_level_from_the_upper_vacuum_eV": {"r²SCAN+rVV10": [-5.38, -2.06], "HSE06+rVV10": [-5.95, -1.81]}, "about": "The cell holds two opposed boundaries, 9.7 Å apart, and its sides were relaxed before the guest came. The second has the other element's like bonds, and the levels can be its."}, "free_atom_moment_muB": {"r²SCAN+rVV10": 1.0, "HSE06+rVV10": 1.0, "rev-vdW-DF2": 1.0, "RPBE": 1.0}, "energies": {"barrier_from_above_eV": {"r²SCAN+rVV10": 3.72, "HSE06+rVV10": 4.21, "rev-vdW-DF2": 3.73, "RPBE": 3.66}, "barrier_from_below_eV": {"r²SCAN+rVV10": 3.77, "HSE06+rVV10": 4.21, "rev-vdW-DF2": 3.82, "RPBE": 3.81}, "binding_energy_eV": {"r²SCAN+rVV10": 0.65, "HSE06+rVV10": 0.37, "rev-vdW-DF2": 0.53, "RPBE": 0.01}, "top_over_the_free_atom_eV": {"r²SCAN+rVV10": 3.12, "HSE06+rVV10": 3.84, "rev-vdW-DF2": 3.29, "RPBE": 3.8}, "deepest_minimum_over_the_solid_metal_eV": {"r²SCAN+rVV10": 3.17}, "top_over_the_solid_metal_eV": {"r²SCAN+rVV10": 6.93}, "deepest_minimum_over_an_adatom_on_the_perfect_sheet_eV": {"r²SCAN+rVV10": -0.11, "HSE06+rVV10": -0.05, "rev-vdW-DF2": -0.16, "RPBE": -0.2}, "top_over_an_adatom_on_the_perfect_sheet_eV": {"r²SCAN+rVV10": 3.66, "HSE06+rVV10": 4.16, "rev-vdW-DF2": 3.66, "RPBE": 3.61}}, "agreement": {"barrier_from_above": "The 4 functionals span 0.55 eV (15% of r²SCAN+rVV10's value), and agree on the sign.", "binding_energy": "The 4 functionals span 0.64 eV (98% of r²SCAN+rVV10's value), and agree on the sign.", "top_over_the_free_atom": "The 4 functionals span 0.72 eV (23% of r²SCAN+rVV10's value), and agree on the sign."}, "rates": {"about": "log₁₀ of the passages a second of an atom at the upper landing, by Arrhenius's law with an assumed, and not calculated, attempt frequency of 10¹³ per second. It leaves out getting away on the far side, and the atom's leaving by easier ways.", "at_100_C": {"r²SCAN+rVV10": -37.2, "HSE06+rVV10": -43.9, "rev-vdW-DF2": -37.4, "RPBE": -36.4, "spread_in_decades": 7.4}, "at_400_C": {"r²SCAN+rVV10": -14.9, "HSE06+rVV10": -18.5, "rev-vdW-DF2": -14.9, "RPBE": -14.4, "spread_in_decades": 4.1}}, "landing_from_above": {"height_A": 2.42, "nearest_neighbours_A": {"N": [2.37]}, "guest_hirshfeld_moment_muB": 0.8, "guest_bader_charge_e": -0.12, "largest_move_of_a_sheet_atom_A": 0.05, "cell_moment_muB": {"r²SCAN+rVV10": 1.0, "HSE06+rVV10": 1.0, "rev-vdW-DF2": 1.0, "RPBE": 1.0}, "highest_filled_and_lowest_empty_level_from_the_upper_vacuum_eV": {"r²SCAN+rVV10": [-5.27, -3.84], "HSE06+rVV10": [-5.3, -3.44]}}, "landing_from_below": {"height_A": -2.49, "nearest_neighbours_A": {"N": [2.39], "B": [2.45]}, "guest_hirshfeld_moment_muB": 0.72, "guest_bader_charge_e": -0.18, "largest_move_of_a_sheet_atom_A": 0.23, "cell_moment_muB": {"r²SCAN+rVV10": 1.0, "HSE06+rVV10": 1.0, "rev-vdW-DF2": 1.0, "RPBE": 1.0}, "highest_filled_and_lowest_empty_level_from_the_upper_vacuum_eV": {"r²SCAN+rVV10": [-4.76, -3.49], "HSE06+rVV10": [-4.91, -3.18]}}, "top_of_the_path": {"height_A": 1.01, "nearest_neighbours_A": {"N": [2.01, 2.1], "B": [2.11, 2.25]}, "guest_hirshfeld_moment_muB": 0.2, "guest_bader_charge_e": 0.3, "sheet_bonds_opened": ["N–N from 1.43 to 2.93 Å", "B–N from 1.48 to 2.30 Å"], "largest_move_of_a_sheet_atom_A": 1.2, "cell_moment_muB": {"r²SCAN+rVV10": 1.0, "HSE06+rVV10": 1.0, "rev-vdW-DF2": 1.0, "RPBE": 1.0}, "highest_filled_and_lowest_empty_level_from_the_upper_vacuum_eV": {"r²SCAN+rVV10": [-5.59, -4.27], "HSE06+rVV10": [-6.15, -4.03]}, "energy_of_bending_the_sheet_alone_eV": 7.09}, "path": {"about": "From above to below, in r²SCAN+rVV10. Energies count from the landing from above, and the images' include the smearing's entropy.", "steps": [{"minimum_eV": 0.0, "height_A": 2.42, "nearest_neighbours_A": {"N": [2.37]}}, {"hop": "not climbed, as it looked far lower than the highest"}, {"minimum_eV": 0.06, "height_A": 2.45, "nearest_neighbours_A": {"N": [2.48], "B": [2.57]}}, {"hop": "climbed", "top_eV": 3.72, "images_height_A": [2.45, 2.43, 2.17, 1.01, 0.16, -0.14, -0.87, -0.92, -0.93], "images_eV": [0.06, 0.13, 2.08, 3.72, 3.19, 3.05, 2.96, 2.89, 2.85], "images_cell_moment_muB": [1.0, 1.0, 1.0, 1.0, 1.0, 1.0, 1.0, 1.0, 1.0]}, {"minimum_eV": 2.85, "height_A": -0.93, "nearest_neighbours_A": {"B": [2.04, 2.34], "N": [2.05, 2.05, 2.06]}}, {"hop": "climbed", "top_eV": 3.44, "images_height_A": [-0.93, -0.99, -1.45, -2.04, -2.18, -2.53, -2.53, -2.44, -2.55], "images_eV": [2.85, 2.88, 3.44, 1.67, 1.51, 0.01, 0.13, 0.1, 0.06], "images_cell_moment_muB": [1.0, 1.0, 1.0, 1.0, 1.0, 1.0, 1.0, 1.0, 1.0], "its_dips_relaxed": [{"minimum_eV": -0.04, "height_A": -2.49, "nearest_neighbours_A": {"N": [2.39], "B": [2.46]}}]}, {"minimum_eV": 0.06, "height_A": -2.55, "nearest_neighbours_A": {"N": [2.33]}}, {"hop": "not climbed, as it looked far lower than the highest"}, {"minimum_eV": -0.04, "height_A": -2.49, "nearest_neighbours_A": {"N": [2.39], "B": [2.45]}}], "crosses_this_far_from_the_axis_A": 0.5, "higher_paths_tops_eV": [4.72]}, "structures": {"about": "Cartesian positions in Å, from r²SCAN+rVV10, of the guest and of 24 of the sheet's atoms about its way.", "cell": [[13.253, 0.0, 0.0], [0.0, 19.338, 0.0], [0.0, 0.0, 14.0]], "empty": ["N -3.33 2.40 -0.68", "B -2.83 1.11 -0.91", "N -1.46 0.71 -0.86", "N 0.97 1.36 -0.62", "B -0.44 1.68 -0.63", "N -0.94 3.06 -0.43", "B 1.88 2.52 -0.53", "B 3.79 -1.11 -0.91", "B -2.35 -3.40 -0.40", "N 3.30 2.40 -0.68", "N -0.94 -3.06 -0.43", "N 2.93 0.00 -1.04", "B 3.79 1.11 -0.91", "B -0.01 -4.13 -0.19", "N -1.46 -0.71 -0.86", "B -0.44 -1.68 -0.63", "N 0.97 -1.36 -0.62", "B 1.54 0.00 -0.78", "N 1.41 -3.86 -0.24", "B 1.88 -2.52 -0.53", "N 3.30 -2.40 -0.68", "N -3.33 -2.40 -0.68", "B -2.83 -1.11 -0.91", "N -3.70 0.00 -1.04"], "landing_from_above": ["Au 1.07 -1.05 1.75", "N -3.33 2.39 -0.68", "B -2.84 1.10 -0.91", "N -1.46 0.71 -0.87", "N 0.97 1.38 -0.67", "B -0.44 1.69 -0.65", "N -0.94 3.06 -0.46", "B 1.88 2.53 -0.57", "B 3.79 -1.11 -0.90", "B -2.35 -3.41 -0.39", "N 3.30 2.40 -0.72", "N -0.94 -3.06 -0.43", "N 2.93 0.00 -1.05", "B 3.80 1.11 -0.93", "B -0.01 -4.14 -0.17", "N -1.46 -0.72 -0.89", "B -0.46 -1.69 -0.62", "N 0.96 -1.36 -0.59", "B 1.54 0.02 -0.77", "N 1.41 -3.86 -0.23", "B 1.89 -2.53 -0.49", "N 3.30 -2.40 -0.66", "N -3.33 -2.40 -0.67", "B -2.84 -1.11 -0.92", "N -3.70 0.00 -1.04"], "landing_from_below": ["Au -1.67 -1.31 -3.29", "N -3.33 2.36 -0.53", "B -2.85 1.09 -0.85", "N -1.47 0.70 -0.79", "N 0.97 1.36 -0.62", "B -0.44 1.68 -0.58", "N -0.94 3.04 -0.33", "B 1.88 2.52 -0.52", "B 3.79 -1.10 -0.93", "B -2.35 -3.40 -0.45", "N 3.30 2.40 -0.69", "N -0.94 -3.05 -0.46", "N 2.93 0.01 -1.06", "B 3.79 1.11 -0.93", "B -0.01 -4.13 -0.20", "N -1.44 -0.70 -0.99", "B -0.43 -1.70 -0.68", "N 0.97 -1.36 -0.62", "B 1.54 0.00 -0.79", "N 1.41 -3.85 -0.25", "B 1.88 -2.52 -0.53", "N 3.30 -2.39 -0.68", "N -3.33 -2.40 -0.78", "B -2.84 -1.12 -1.14", "N -3.70 0.01 -1.12"], "top_of_the_path": ["Au -0.19 -0.76 0.02", "N -3.27 2.33 -0.07", "B -2.70 1.01 -0.12", "N -1.33 0.87 0.31", "N 0.96 1.63 -0.52", "B -0.44 1.89 -0.12", "N -0.93 3.23 -0.14", "B 1.91 2.72 -0.41", "B 3.71 -1.10 -0.84", "B -2.43 -3.60 -1.16", "N 3.32 2.47 -0.46", "N -1.01 -3.45 -1.49", "N 2.87 0.05 -0.76", "B 3.78 1.15 -0.61", "B -0.03 -4.42 -1.03", "N -1.52 -1.06 -1.90", "B -0.54 -2.11 -1.75", "N 0.87 -1.74 -1.51", "B 1.49 0.31 -0.67", "N 1.40 -4.11 -1.02", "B 1.84 -2.75 -1.17", "N 3.26 -2.44 -0.96", "N -3.37 -2.48 -1.19", "B -2.80 -1.16 -1.25", "N -3.52 -0.07 -0.62"]}, "run_times": ["relaxation with r²SCAN+rVV10 in our DFT code (2 atoms): 4 s on 8 vCPUs (AMD EPYC).", "starting structures, relaxed by the learned potential PET-MAD-S 1.6 (96 atoms): 104 s on 4 vCPUs (AMD EPYC).", "relaxation with r²SCAN+rVV10 in our DFT code (96 atoms): 42 s on 16 vCPUs (AMD EPYC).", "r²SCAN+rVV10 relaxations in our DFT code, with searches for lower electronic states, 16 runs (96 to 97 atoms): 32 to 217 s each on 16 vCPUs (AMD EPYC).", "a search for resting places and paths, by the learned potential PET-MAD-S 1.6 (97 atoms): 2,305 s on 8 vCPUs (AMD EPYC).", "r²SCAN+rVV10 climbing elastic band in our DFT code, with a search for lower electronic states at its top, 4 runs (97 atoms): 749 to 1,311 s each on 16 vCPUs (AMD EPYC).", "single points in our DFT code, with searches for lower electronic states, by r²SCAN+rVV10, rev-vdW-DF2, RPBE, 5 runs (1 to 97 atoms): 49 to 227 s each on 16 vCPUs (AMD EPYC).", "HSE06+rVV10 single point in our DFT code, started from r²SCAN+rVV10's, with searches for lower electronic states, 5 runs (1 to 97 atoms): 18 to 26 s each on one H200.", "single points in our DFT code, with searches for lower electronic states, by r²SCAN+rVV10 (96 atoms): 123 s on 16 vCPUs (AMD EPYC).", "r²SCAN+rVV10 relaxation of the solid metal in our DFT code (1 atoms): 14 s on 8 vCPUs (AMD EPYC)."]}